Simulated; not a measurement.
{"formula": "Ga3AlSb4", "space_group": "P-43m", "property": "point defect", "of": {"defect": "interstitial H"}, "method": {"name": "r²SCAN+rVV10 supercell at one k-point, searched from several starting structures in PBEsol, corrected for its size, and set against HSE06's band edges", "program": "VASP 6.6.1, with our DFT code for the band edges and the permittivity, and pydefect 0.10.1 for the correction", "known_error": "Hydrogen's levels were 0.07 eV from measured ones on average in eight semiconductors; formation energies were 0.5 eV off for Schottky and Frenkel pairs, nearly all in halides, and a like calculation of neutral oxygen vacancies was 0.8 eV off."}, "notes": ["Charges from +1 to −1 were calculated, in a supercell of 48 atoms whose images lie 10.6 Å apart. There, at one mean-value k-point, away from Γ, VASP relaxed eleven defect structures with PBEsol, and then, with r²SCAN+rVV10, the best at each charge that the defect held. A relaxation stops, often at its first step in the second functional, once it is predicted to gain under 4 meV more in the first or 8 meV in the second, and that gain is counted. One that runs out of steps may have up to 50 meV left. The size correction (after Kumagai and Oba) uses a static permittivity of 14.8.", "H₂ is taken as no richer than at 1000 K and 1 bar, and all else is at 0 K.", "Only its likeliest places were calculated, so a lower one may have been missed. Only the nearest neighbours are listed, so longer bonds may be left out.", "The remaining notes are on the crystal's structure and ground state.", "Without spin–orbit coupling, a narrow gap in r²SCAN+rVV10 of a compound of Sb, Te, Hg or Tl can be too wide as well as too narrow.", "With spin–orbit coupling a gap in r²SCAN+rVV10 is usually too narrow, so it needn't be nearer the real one than the gap without."], "structure": {"cell": {"a": 6.119}, "sites": [["Ga", "3c", 0, 0.5, 0.5], ["Al", "1a", 0, 0, 0], ["Sb", "4e", 0.2507, 0.2507, 0.2507]], "relaxed_in": "r²SCAN+rVV10", "starting_structure": "an ordered model of a disordered alloy, made by putting other elements into a structure from the Materials Project or the Crystallography Open Database and relaxing it with the learned potential PET-OMat"}, "values": {"host_band_gap_eV": 1.06, "stable_charges": [1, -1], "transition_levels": [{"charges": "+1/-1", "above_valence_band_eV": 0.4, "below_conduction_band_eV": 0.66}], "formation_energy_with_fermi_level_at_valence_band_top_eV": {"+1": 1.62, "0": 2.4, "-1": 2.43}, "formation_energy_with_fermi_level_in_mid_gap_eV": 1.9, "growth_for_these_energies": {"favours_the_defect": "most", "chemical_potentials_from_elements_at_0_K_eV": {"H": -0.71}, "in_equilibrium_with": ["H₂ gas at 1000 K and 1 bar"]}, "capture_of_a_carrier": {"charge_before": 0, "captures": "hole", "zero_phonon_line_eV": 0.78, "relaxation_energy_eV": 1.29, "mean_phonon_energy_meV": null, "huang_rhys_factor": null, "classical_barrier_to_nonradiative_capture_eV": null, "emission_peak_if_radiative_eV": null, "emission_width_at_300_K_eV": null}}, "ground_state": {"method": "r²SCAN+rVV10", "program": "our DFT code", "energy_above_hull_meV_per_atom": 2, "magnetic_order": "none"}, "notes_on_the_results": {"notes": ["Aligned by the mean electrostatic potential, HSE06's valence-band top lies 0.15 eV below r²SCAN+rVV10's, and its conduction-band bottom 0.20 eV above r²SCAN+rVV10's, whose gap is 0.71 eV with the supercell's settings. These values leave out spin–orbit coupling, which narrows the ground state's gap by 0.22 eV. Unless it is said below, a deep level stays put while those edges move, so its depth changes by that edge's shift.", "The level (+1/−1) takes more than one electron at once (negative U), and there the charge 0 lies 0.37 eV higher.", "At a charge of +1, it has 1 Ga at 1.75 Å and 1 Sb at 1.79 Å. At a charge of −1, it has 1 Al at 1.62 Å, and one Al atom has moved 0.8 Å towards it.", "At a charge of 0 the defect can capture a hole from the valence-band top, which frees 0.78 eV. The atoms then rearrange, by 7.5 amu^½ Å in mass-weighted distance, and give 1.29 eV to phonons, which is more than that, so it gives off no light. An atom moves by 1.5 Å or more, so that distance is too long if a like site lies nearer. By the forces that set off that motion, the phonons' mean energy is 33 meV, and so the Huang–Rhys factor is 39. The two states' parabolas cross 0.05 eV up, which is the classical barrier to capture without light. Any error in HSE06's gap passes into these energies. This capture is at the level (+1/0), 0.78 eV above the valence-band top and 0.29 eV below the conduction-band bottom. That isn't among the levels above, since the state at a charge of 0 misses being stable by 0.37 eV where it comes nearest. In that state, with one unpaired electron and 36% of the atoms' spin on one H, it has 1 Al at 1.76 Å. One pair of parabolas doesn't describe so long a move, so the phonons' energy, the Huang–Rhys factor and the barrier can't be trusted. In our tests in GaN, this method's emission peaks were 0.15 to 0.9 eV too low."]}, "run_times": {"this_property": ["Our DFT code, r²SCAN single point, 2 runs (8 atoms): 6 s (54 k-points) and 10 s (256 k-points) on 4 vCPUs (AMD EPYC).", "Our DFT code, r²SCAN single point with band energies, 3 runs (8 atoms, 5×5×5 k-mesh): from 6 s (bands at 4 k-points) to 12 s (bands at 36 k-points) on 4 vCPUs (AMD EPYC), summing to 27 s.", "Our DFT code, HSE06 single point with band energies (8 atoms, 5×5×5 k-mesh, bands at 2 k-points): 44 s on 16 vCPUs (AMD EPYC).", "Our DFT code, r²SCAN DFPT Γ-point phonons, permittivity and Born charges with their ground state (8 atoms, 256 k-points, 256-point k-mesh for the density and further k-points of its own for the field's response): 49 s on 16 vCPUs (AMD EPYC).", "pydefect, finite-size charge corrections, 14 runs: 1 to 2 s each on 4 vCPUs, summing to 27 s.", "Its runs, timed or not, include those on the perfect crystal, and any on an element, but not those behind its hull of competing phases."]}}